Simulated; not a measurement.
{"formula": "ScPd8Al2", "space_group": "Immm", "property": "plasma frequency and Fermi velocity", "method": {"name": "r²SCAN", "program": "The DFT code and BoltzTraP2 26.3.1", "known_error": "In our tests on 28 metals, its plasma frequencies missed the measured ones by 13% in the median and were mostly too high, most of all in the magnets Fe and FeSn, at 1.7 and 2.6 times the measured."}, "notes": ["BoltzTraP2 interpolated the bands from 1513 irreducible k-points. The sums over the Fermi surface are at 300 K, without spin–orbit coupling. The plasma frequency is Drude's, unscreened. All electrons are taken to have one mean free path λ, which isn't calculated. Correlations that make electrons heavier are left out."], "values": {"plasma_frequency_eV": 4.12, "rms_fermi_velocity_1e5_m_per_s": 5.62, "resistivity_times_mean_free_path_1e-16_ohm_m2": 17.6, "lowest_plasma_frequency_eV": 3.75, "highest_plasma_frequency_eV": 4.42, "resistivity_times_mean_free_path_along_best_axis_1e-16_ohm_m2": 15.8, "resistivity_times_mean_free_path_along_worst_axis_1e-16_ohm_m2": 19.7}, "structure": {"cell": {"a": 4.039, "b": 6.91, "c": 12.083}, "sites": [["Sc", "2a", 0, 0, 0], ["Pd", "4h", 0, 0.1951, 0.5], ["Pd", "4j", 0.5, 0, 0.1477], ["Pd", "8l", 0, 0.282, 0.1642], ["Al", "4i", 0, 0, 0.31]], "relaxed_in": "r²SCAN", "starting_structure": "a calculated one from the Alexandria database"}, "ground_state": {"method": "r²SCAN", "program": "dft", "energy_above_hull_meV_per_atom": 53, "magnetic_order": "none"}, "notes_on_the_results": {"notes": ["The plasma frequency is 4.42 eV along b, 4.15 along a and 3.75 along c, with a root mean square of 4.12. On their own k-mesh, these sums have 0.32 states per eV and atom at the Fermi level.", "The resistivity times λ is 15.8 × 10⁻¹⁶ Ω m² along b, 17.9 along a and 19.7 along c, with a harmonic mean of 17.6."]}, "run_times": {"this_property": ["r²SCAN single point with band energies, 8 runs (11 atoms, 300 k-points): from 8 s (bands at 93 k-points) to 25 s (bands at 320 k-points) on 16 vCPUs (AMD EPYC), summing to 2.3 min.", "BoltzTraP2, band interpolation and Boltzmann transport, 4 runs (11 atoms, 5 bands): from 6 s (93 irreducible k-points) to 18 s (1,513 irreducible k-points) on 4 vCPUs (Intel Xeon), summing to 41 s.", "Together these used 40 vCPU-minutes."]}}